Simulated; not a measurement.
{"material": "amorphous SiO₂/largely crystalline HfO₂ with an oxide layer of 50% Ta and 50% V", "family": "dipole layers between amorphous silica and largely crystalline hafnia", "design": {"dopant": "Ta", "codopant": "V", "share": 50}, "added_cations_1e14_per_cm2": {"Ta": 3.63, "V": 3.63}, "method": "Learned potentials made this structure. NEP89 quenched the two films, and PET-MAD relaxed them, and then, with every mass set to 25 u, melted the middle of the stack at 5000 K, held it at 3200 K for 4.5 ps, cooled it to 1400 K in 9 ps and then to 100 K, and relaxed it. r²SCAN at 500 eV (PAW, Γ point, dipole correction) then relaxed it for up to 12 steps, towards 0.12 eV/Å. Atoms tagged 0 stayed where the potentials put them, and those tagged 2 moved as one body. The undoped stacks' and crystalline oxides' values were calculated beforehand in the DFT code, with the same PAW files. A threshold shift is the vacuum step of a blank, which is the same stack with a layer of HfO₂, less this stack's.", "check_against_measurements": "This method missed its check: for six elements, differences between mean shifts were 0.32 V off, where 0.25 was allowed and predicting no change gives 0.44. That supports a large change's direction, and not its size. The other quantities are unchecked. No measured shift was compared for V.", "limits": "There is no silicon channel, gate metal or fixed charge, and the layer was put at the interface by hand. The potentials have no explicit long-range electrostatics. PET-MAD's energies favour large dipoles more than r²SCAN's do, so it probably exaggerates differences between layers. The slab's free faces can set its gap. The melt's height is fixed by an assumed volume for each oxide, which the added thickness mostly repeats.", "note": "This is one small glass. Its step scatters from glass to glass by 0.6 to 1.2 V, depending on the layer, so only the mean of many is a prediction. A state's shares are as the DFT code divides it among the atoms, and another division would give other shares.", "zero_of_the_shifts": "The blank only adds HfO₂ to HfO₂, which should shift nothing, yet its vacuum step lies 0.26 ± 0.05 V from that of the stack with no layer, for an unknown cause. So the zero of these shifts is unsure by about that much, and those from the blank were mostly more negative than the measured ones.", "threshold_shift_of_all_cells_V": {"mean": -0.324, "standard_error": 0.056, "cells": 124, "mean_from_the_stack_with_no_layer": -0.07}, "r2SCAN": {"vacuum_step_hafnia_less_silica_eV": -0.913, "slab_gap_eV": 2.048, "highest_filled_state_shares": {"Si": 0.0, "O": 0.95, "Hf": 0.04, "V": 0.0, "Ta": 0.01}, "lowest_empty_state_shares": {"Si": 0.01, "O": 0.29, "Hf": 0.0, "V": 0.67, "Ta": 0.02}, "threshold_shift_V": -0.596, "largest_force_left_eV_per_angstrom": 0.073, "dopants": {"Ta": {"effective_coordination_number": 4.95, "oxygen_bond_angstrom": 1.934, "share_of_its_oxygens_on_Si": 0.15, "share_of_its_oxygens_on_Hf": 0.6}, "V": {"effective_coordination_number": 3.7, "oxygen_bond_angstrom": 1.706, "share_of_its_oxygens_on_Si": 0.25, "share_of_its_oxygens_on_Hf": 0.5}}, "Si_O_Si_bridges": 43, "oxygens_on_one_Si": 10, "O_O_bonds": 0}, "structure_from_the_learned_potentials": {"cell_angstrom": [10.5, 10.5, 30.0], "elements": "Si O O O O O O Si O Si O O Si O Si Si O O O O O O O Si O Si Si Si O Si O O Si O Si O O O Si Si O O O O O O Si Si O O O O O O Si Si O O O O O Si Si O O O O Si O Si O Si O Hf Hf O Hf Hf Hf O O Hf Hf O O Hf Hf O Hf O O O O O O O Hf O Hf Hf O O O Hf O O O O O O Hf O O Hf O O O Hf O O O Hf O O O Hf O Hf O O O O O O O Hf Hf O Hf Hf O O O O V O O O O V O O O O Ta O O Ta O O O O O O Ta O O O V V Ta O", "tags": "0001010101010001011001101010100111000001011010011110001100101100101111101222212122212212112121222111122122112211111112222221122111212121122121111111111111111111111111111111", "positions_angstrom": [[4.192, 7.309, 6.268], [10.113, 2.678, 6.944], [5.676, 0.878, 5.146], [4.617, 4.49, 11.956], [7.445, 2.252, 6.652], [2.215, 1.267, 18.571], [2.158, 2.069, 6.423], [5.149, 8.59, 11.963], [2.629, 6.923, 6.041], [0.141, 1.733, 11.228], [1.363, 6.406, 8.369], [2.532, 5.482, 10.575], [7.486, 5.762, 8.603], [6.693, 7.176, 8.49], [5.198, 10.013, 5.966], [8.666, 0.292, 9.752], [8.448, 8.192, 6.402], [7.858, 4.963, 9.972], [2.443, 4.316, 13.365], [10.499, 6.681, 6.001], [5.989, 3.708, 5.279], [3.859, 3.287, 9.884], [1.05, 7.673, 10.642], [3.377, 1.341, 7.219], [0.792, 9.432, 12.654], [1.363, 6.176, 6.741], [10.313, 10.475, 13.433], [5.959, 2.256, 6.029], [6.728, 8.881, 12.22], [1.162, 3.162, 7.105], [6.44, 9.789, 6.987], [8.776, 4.823, 12.352], [1.233, 6.207, 9.942], [10.161, 0.381, 10.424], [8.837, 1.728, 7.249], [5.156, 6.067, 5.909], [8.263, 9.516, 8.805], [6.666, 4.734, 7.649], [5.213, 7.354, 9.106], [9.171, 4.497, 10.823], [4.788, 8.552, 5.362], [6.474, 0.819, 13.273], [4.929, 5.826, 9.678], [4.737, 2.256, 7.129], [7.62, 0.445, 10.952], [1.644, 3.34, 8.66], [6.424, 5.077, 6.055], [7.4, 10.344, 12.442], [8.79, 10.047, 13.195], [4.127, 2.354, 13.586], [9.66, 2.961, 10.836], [8.926, 6.031, 7.919], [8.643, 1.626, 8.857], [3.774, 10.405, 6.635], [4.072, 3.918, 13.368], [9.113, 6.023, 13.359], [4.245, 7.67, 7.866], [7.83, 5.786, 5.554], [4.957, 8.386, 10.337], [1.404, 4.589, 6.418], [1.762, 7.02, 13.037], [0.664, 7.92, 12.184], [8.938, 6.659, 6.409], [8.978, 0.225, 6.637], [0.062, 1.449, 12.817], [2.813, 1.052, 8.716], [10.435, 5.361, 10.347], [2.54, 2.393, 9.607], [1.701, 2.044, 10.927], [3.996, 4.792, 10.496], [9.436, 4.394, 19.098], [8.029, 9.513, 7.195], [5.49, 7.577, 15.462], [9.53, 1.55, 24.427], [4.283, 9.384, 23.326], [0.784, 7.944, 24.85], [6.031, 1.548, 24.427], [0.722, 2.853, 18.799], [9.53, 6.8, 24.426], [4.527, 9.616, 21.035], [2.532, 8.267, 23.033], [7.78, 9.386, 23.329], [2.532, 6.796, 24.423], [4.337, 4.456, 21.141], [0.778, 5.504, 24.792], [0.782, 4.133, 23.324], [9.56, 5.71, 20.77], [7.776, 5.506, 24.799], [2.509, 0.461, 20.638], [0.752, 9.701, 21.232], [7.782, 2.698, 24.853], [9.456, 7.017, 18.994], [6.032, 3.019, 23.038], [9.38, 1.926, 19.238], [7.783, 7.948, 24.854], [4.281, 7.945, 24.852], [7.78, 4.136, 23.327], [0.625, 9.614, 17.539], [4.398, 8.466, 19.153], [6.014, 0.535, 20.722], [7.68, 9.628, 21.246], [2.532, 3.016, 23.032], [4.279, 2.695, 24.852], [4.719, 0.597, 14.182], [7.777, 0.257, 24.802], [9.52, 0.297, 22.842], [3.537, 7.636, 17.543], [6.223, 4.424, 19.306], [0.784, 2.695, 24.851], [2.527, 0.292, 22.841], [2.419, 5.473, 20.739], [3.869, 4.943, 17.98], [7.784, 6.871, 21.019], [4.424, 3.323, 19.247], [1.754, 6.484, 19.081], [0.958, 4.489, 17.491], [6.693, 9.992, 18.95], [0.782, 9.383, 23.325], [9.53, 8.271, 23.038], [6.027, 0.296, 22.842], [0.778, 0.254, 24.794], [4.281, 4.134, 23.325], [2.528, 5.542, 22.84], [2.428, 3.717, 19.619], [8.864, 5.494, 16.571], [6.032, 6.797, 24.426], [6.026, 5.545, 22.84], [5.918, 5.908, 20.675], [6.147, 1.919, 19.158], [0.661, 4.45, 21.236], [4.282, 0.254, 24.797], [10.397, 5.48, 14.271], [6.032, 8.27, 23.038], [6.146, 7.378, 19.146], [9.519, 5.546, 22.841], [7.867, 8.359, 19.644], [9.592, 0.582, 20.785], [9.531, 3.021, 23.038], [2.532, 1.547, 24.424], [0.701, 8.343, 19.58], [4.281, 5.503, 24.796], [0.617, 7.025, 21.103], [7.915, 4.298, 21.158], [0.246, 1.775, 17.041], [10.054, 5.757, 17.568], [0.145, 10.408, 14.989], [7.755, 1.733, 20.992], [0.859, 1.653, 20.667], [2.5, 9.224, 19.538], [3.423, 0.927, 17.298], [4.283, 9.697, 12.756], [9.514, 9.562, 19.465], [8.5, 0.026, 16.934], [9.707, 7.31, 12.566], [5.838, 6.442, 14.207], [5.925, 0.709, 15.874], [4.08, 6.878, 20.503], [7.827, 3.116, 19.543], [4.177, 1.664, 20.616], [4.266, 2.387, 17.378], [4.906, 4.781, 14.476], [7.748, 6.378, 14.111], [4.422, 10.285, 18.036], [2.561, 5.963, 15.377], [6.887, 0.921, 17.422], [3.169, 0.53, 15.657], [4.968, 7.126, 12.674], [0.606, 6.892, 16.85], [1.612, 5.655, 14.057], [10.264, 0.203, 16.674], [2.569, 6.072, 17.37], [7.643, 2.614, 17.477]]}, "structure_after_r2SCAN": {"cell_angstrom": [10.5, 10.5, 30.0], "elements": "Si O O O O O O Si O Si O O Si O Si Si O O O O O O O Si O Si Si Si O Si O O Si O Si O O O Si Si O O O O O O Si Si O O O O O O Si Si O O O O O Si Si O O O O Si O Si O Si O Hf Hf O Hf Hf Hf O O Hf Hf O O Hf Hf O Hf O O O O O O O Hf O Hf Hf O O O Hf O O O O O O Hf O O Hf O O O Hf O O O Hf O O O Hf O Hf O O O O O O O Hf Hf O Hf Hf O O O O V O O O O V O O O O Ta O O Ta O O O O O O Ta O O O V V Ta O", "tags": "0001010101010001011001101010100111000001011010011110001100101100101111101222212122212212112121222111122122112211111112222221122111212121122121111111111111111111111111111111", "positions_angstrom": [[4.192, 7.309, 6.268], [10.113, 2.678, 6.944], [5.676, 0.878, 5.146], [4.594, 4.445, 11.966], [7.445, 2.252, 6.652], [2.136, 1.27, 18.661], [2.158, 2.069, 6.423], [5.174, 8.55, 11.986], [2.629, 6.923, 6.041], [0.144, 1.72, 11.25], [1.363, 6.406, 8.369], [2.524, 5.448, 10.578], [7.486, 5.762, 8.603], [6.693, 7.176, 8.49], [5.198, 10.013, 5.966], [8.656, 0.297, 9.767], [8.448, 8.192, 6.402], [7.863, 4.953, 9.963], [2.448, 4.24, 13.415], [10.499, 6.681, 6.001], [5.989, 3.708, 5.279], [3.866, 3.278, 9.868], [1.093, 7.645, 10.714], [3.377, 1.341, 7.219], [0.839, 9.396, 12.755], [1.363, 6.176, 6.741], [10.324, 10.452, 13.481], [5.959, 2.256, 6.029], [6.754, 8.858, 12.194], [1.162, 3.162, 7.105], [6.44, 9.789, 6.987], [8.764, 4.841, 12.351], [1.238, 6.201, 9.953], [10.154, 0.378, 10.433], [8.837, 1.728, 7.249], [5.156, 6.067, 5.909], [8.263, 9.516, 8.805], [6.666, 4.734, 7.649], [5.213, 7.354, 9.106], [9.171, 4.496, 10.831], [4.788, 8.552, 5.362], [6.488, 0.736, 13.36], [4.925, 5.822, 9.685], [4.737, 2.256, 7.129], [7.615, 0.459, 10.975], [1.644, 3.34, 8.66], [6.424, 5.077, 6.055], [7.412, 10.318, 12.458], [8.822, 10.007, 13.158], [4.183, 2.31, 13.629], [9.672, 2.96, 10.869], [8.926, 6.031, 7.919], [8.643, 1.626, 8.857], [3.774, 10.405, 6.635], [4.087, 3.874, 13.395], [9.124, 6.002, 13.394], [4.245, 7.67, 7.866], [7.83, 5.786, 5.554], [4.956, 8.369, 10.353], [1.404, 4.589, 6.418], [1.79, 6.969, 13.138], [0.712, 7.885, 12.265], [8.938, 6.659, 6.409], [8.978, 0.225, 6.637], [0.092, 1.415, 12.836], [2.813, 1.052, 8.716], [10.428, 5.366, 10.345], [2.54, 2.391, 9.609], [1.702, 2.037, 10.928], [3.997, 4.777, 10.501], [9.251, 4.415, 19.255], [8.029, 9.513, 7.195], [5.451, 7.554, 15.469], [9.345, 1.562, 24.592], [4.098, 9.395, 23.491], [0.599, 7.956, 25.015], [5.846, 1.56, 24.592], [0.574, 2.814, 18.949], [9.345, 6.811, 24.591], [4.338, 9.617, 21.175], [2.347, 8.278, 23.198], [7.595, 9.398, 23.494], [2.347, 6.808, 24.588], [4.169, 4.454, 21.296], [0.593, 5.515, 24.957], [0.596, 4.144, 23.489], [9.379, 5.715, 20.934], [7.591, 5.518, 24.964], [2.363, 0.444, 20.8], [0.58, 9.702, 21.4], [7.597, 2.71, 25.018], [9.292, 7.021, 19.128], [5.847, 3.03, 23.203], [9.219, 1.943, 19.424], [7.598, 7.959, 25.018], [4.096, 7.956, 25.017], [7.595, 4.148, 23.492], [0.426, 9.567, 17.649], [4.153, 8.411, 19.319], [5.854, 0.532, 20.878], [7.499, 9.623, 21.404], [2.346, 3.028, 23.197], [4.094, 2.707, 25.016], [4.727, 0.545, 14.262], [7.592, 0.268, 24.967], [9.334, 0.308, 23.007], [3.351, 7.596, 17.666], [6.044, 4.445, 19.464], [0.599, 2.706, 25.016], [2.342, 0.304, 23.006], [2.24, 5.444, 20.899], [3.647, 4.894, 18.126], [7.612, 6.881, 21.165], [4.255, 3.316, 19.404], [1.572, 6.471, 19.247], [0.789, 4.456, 17.672], [6.629, 10.07, 19.097], [0.597, 9.394, 23.49], [9.345, 8.282, 23.203], [5.842, 0.307, 23.006], [0.593, 0.265, 24.959], [4.096, 4.145, 23.49], [2.343, 5.554, 23.005], [2.261, 3.679, 19.806], [8.677, 5.46, 16.736], [5.847, 6.808, 24.591], [5.84, 5.557, 23.005], [5.75, 5.91, 20.844], [5.992, 1.945, 19.348], [0.471, 4.444, 21.394], [4.097, 0.265, 24.962], [10.395, 5.408, 14.295], [5.847, 8.281, 23.203], [5.949, 7.426, 19.338], [9.334, 5.558, 23.006], [7.693, 8.372, 19.792], [9.424, 0.581, 20.949], [9.346, 3.032, 23.203], [2.346, 1.558, 24.589], [0.512, 8.339, 19.756], [4.096, 5.514, 24.961], [0.421, 7.031, 21.273], [7.716, 4.316, 21.323], [0.103, 1.738, 17.203], [9.87, 5.721, 17.731], [0.048, 10.443, 15.062], [7.584, 1.738, 21.175], [0.718, 1.621, 20.779], [2.298, 9.23, 19.669], [3.364, 0.91, 17.412], [4.312, 9.634, 12.82], [9.353, 9.563, 19.634], [8.376, 0.056, 17.052], [9.746, 7.288, 12.623], [5.861, 6.41, 14.246], [5.856, 0.675, 15.978], [3.882, 6.858, 20.673], [7.652, 3.115, 19.724], [4.012, 1.652, 20.775], [4.252, 2.346, 17.519], [4.9, 4.759, 14.493], [7.782, 6.37, 14.178], [4.315, 10.238, 18.19], [2.449, 5.843, 15.513], [6.755, 0.938, 17.567], [3.146, 0.521, 15.76], [5.038, 7.072, 12.678], [0.444, 6.82, 16.963], [1.613, 5.571, 14.12], [10.126, 0.184, 16.765], [2.358, 6.046, 17.516], [7.489, 2.632, 17.656]]}, "run_times": ["melt and quench of 2 cells with the learned potential PET-MAD, 64 runs (172 atoms): 1,992 to 7,139 s each on 4 vCPUs (AMD EPYC, Intel Xeon).", "r²SCAN relaxation, 128 runs (172 atoms): 123 to 1,000 s each on 16 vCPUs (AMD EPYC, Intel Xeon).", "HSE06 single point, 4 runs (172 atoms): 624 to 1,039 s each on 16 vCPUs (AMD EPYC, Intel Xeon)."]}